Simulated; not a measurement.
{"property": "adsorption energy", "adsorbate": "HNMe2", "adsorbate_name": "dimethylamine", "adsorbate_formula": "C2H7N", "surface": "bare tetragonal SrTiO₃(001), TiO₂-ended", "series": ["Adsorption of HNMe2 on bare TiO₂ and SrTiO₃, changing the form and face"], "definition": "The energy of the slab with one adsorbate, less those of the relaxed clean slab and the free adsorbate, so that a negative one means binding. It has no zero-point, thermal or spin–orbit term.", "method": "Plane-wave PAW DFT, with a dipole correction and Gaussian smearing of 0.01 eV, extrapolated to none. r²SCAN+rVV10 relaxed the slabs at a cutoff of 570 eV with a shifted 2×2 mesh. rev-vdW-DF2, RPBE-D3, HSE06-D3 and ωB97M-V are self-consistent single points on those structures, at 510 eV (570 for ωB97M-V). D3 is the dftd3 library's, with zero damping for RPBE and Becke–Johnson damping for HSE06. The free adsorbate is in a box, at Γ, relaxed from a conformer that the learned potential OrbMol chose. The DFT code's cutoffs are the middle of a smooth edge, and its single points have its search for lower electronic states. The slab's runs have no spin, and that with the adsorbate was tested for a magnetic state.", "slab": "The slab was cut from the bulk crystal, with 5 planes, of which the lowest 2 are held. Its back is bare and relaxed. Its cell has 24 Ti, 64 O and 16 Sr, and one adsorbate on one side, which is 0.83 per nm².", "search": "The learned potential PET-MAD with D3 proposed poses from 80 starts and 48 further moves. DFT took a few steps in 10 trials, and went on to relax 4. The search was for the whole molecule, and didn't look for its reactions, whose products may lie much lower. Starts were put in contact, so a barrier may lie between the gas and a structure here.", "known_errors": "Against 25 measured energies of small molecules on bare MgO, TiO₂ and ZnO, r²SCAN+rVV10 passed our check. It missed them by 0.12 eV on average (20% of their mean), always binding too strongly, and changes between like cases by 0.08 eV (23%). The other methods' errors in the energies were 9% in rev-vdW-DF2, 17% in RPBE-D3, 24% in HSE06-D3 and 19% in ωB97M-V. In 76 adsorptions of molecules on silicon and, less often, its oxide and nitride, mostly weak ones, the mean differences from our values corrected to CCSD(T) were 8% (0.05 eV) for r²SCAN+rVV10, 10% for rev-vdW-DF2, 12% for ωB97M-V, 15% for RPBE-D3 and 17% for HSE06-D3. In 70 random cases, two searches that were at least as thorough as this one differed by over 0.05 eV in five (by up to 1.2 eV, or about 50%), and in a sixth only one of them found a minimum with the molecule whole. So a lower structure is missed in a few per cent or more. In 25 cases, 1.3 to 2 times the area moved the energy by 0.02 eV on average (1%), and 0.19 at most. In 27 cases on nine crystalline faces, a slab half as thick again moved it by 0.01 eV on average (1%) and 0.08 at most, but on rutile TiO₂(110) the thickness moved it by up to 0.3 eV (12%).", "notes": ["This slab is the plain cut of the crystal's low-temperature form, and leaves out any reconstruction of the real face."], "adsorption_energy_eV": {"r²SCAN+rVV10": -1.55, "rev-vdW-DF2": -1.4, "RPBE-D3": -1.39, "HSE06-D3": -1.62, "ωB97M-V": -1.63}, "agreement": "The 5 functionals agree on the sign. They span 0.24 eV, or 15% of r²SCAN+rVV10's value.", "log10_of_the_desorption_rate_per_s": {"about": "Only an estimate, which takes the binding energy for the barrier. Its prefactor of 1e16 per second is assumed, and could be off by two or three powers of ten. Each 0.1 eV of error in the energy is about another, and r²SCAN+rVV10 mostly binds too strongly, so the true rate is probably higher, and may lie outside the range. A reaction may come first.", "150 °C": {"r²SCAN+rVV10": -2, "range_over_the_functionals": [-3, -1]}, "300 °C": {"r²SCAN+rVV10": 2, "range_over_the_functionals": [2, 4]}}, "in_r²SCAN+rVV10": {"geometry": {"about": "A bond here is a distance within 0.4 Å of the sum of two covalent radii, or 0.3 Å with H.", "binding": "Its N is bonded to 1 Ti of the surface.", "bonds_to_the_surface": {"adsorbate N (which had bonds to 2 C and 1 H) to surface Ti (which had bonds to 5 O)": {"ang": [2.21], "bond_index_ICOBI": [0.35]}}, "height_of_its_lowest_N_over_the_outermost_O_and_Ti_ang": 2.2, "its_most_changed_bonds_free_and_adsorbed_ang": {"C–N": [[1.452, 1.469], [1.452, 1.468]]}, "angles_free_and_adsorbed_deg": {"at its bonded N": [[109.4, 109.4, 112.1], [109.2, 109.3, 112.8]]}, "largest_move_in_the_slab_but_for_H_ang": {"Ti": 0.11}, "shortest_distance_to_its_periodic_images_ang": 6.83}, "parts_of_the_energy_eV": {"straining_the_slab": 0.15, "straining_the_adsorbate": 0.03, "joining_the_two_in_those_shapes": -1.73}, "rVV10's_term_within_the_whole_eV": -0.27, "bader_charges_e": {"net_on_the_adsorbate's_atoms": 0.1, "at_its_closest_bonds_before_and_after": {"adsorbate N (which had bonds to 2 C and 1 H)": [-1.03, -1.1], "surface Ti (which had bonds to 5 O)": [2.29, 2.31]}}, "dipole_of_the_free_adsorbate_debye": 0.97, "shift_of_the_vacuum_level_on_adsorption_eV": -0.69, "other_relaxed_structures": [{"binding": "Its N is bonded to 1 Ti of the surface.", "closest_bonds": ["adsorbate N (which had bonds to 2 C and 1 H) to surface Ti (which had bonds to 5 O), 2.21 Å"], "energy_from_the_same_zero_eV": -1.52}], "structure": {"about": "In Å, from the slab's nearest atom, with z along the outward normal.", "cell_ang": [[11.005, 0.0, 0.0], [0.0, 11.005, 0.0], [0.0, 0.0, 29.0]], "adsorbate": ["C 0.01 -1.24 2.85", "N 0.43 -0.01 2.16", "C 0.02 1.20 2.87", "H 0.34 -2.10 2.27", "H 0.42 -1.29 3.87", "H -1.08 -1.26 2.90", "H 1.45 -0.02 2.06", "H 0.36 2.07 2.31", "H 0.42 1.23 3.89", "H -1.07 1.22 2.92"], "nearest_atoms_of_the_slab": ["Ti 0.00 0.00 0.00", "O 1.57 -1.39 -0.03", "O 1.55 1.41 -0.03", "O -1.21 -1.38 -0.03", "O -1.23 1.37 -0.02", "O 1.54 -4.12 0.00", "O 1.55 4.14 -0.01", "O -1.22 -4.13 0.01", "O -1.20 4.12 0.00", "Ti 2.80 -2.76 -0.11", "Ti 2.80 2.75 -0.11", "Ti -2.72 -2.77 -0.11", "O 4.29 1.37 0.01", "Ti -2.72 2.77 -0.11", "O 4.31 -1.38 -0.02"]}}, "orbital_levels_from_the_vacuum_eV": {"about": "A thin slab's edges differ from a thick crystal's, and may be those of either face. An empty level within 1.2 eV of the vacuum is left out.", "r²SCAN+rVV10": {"clean_slab_over_the_whole_zone": {"highest_filled": -5.5, "lowest_empty": -3.78}, "free_adsorbate": {"highest_filled": -5.28}, "clean_slab_on_the_mesh": {"highest_filled": -5.65, "lowest_empty": -3.76}, "with_the_adsorbate_on_the_mesh": {"highest_filled": -4.96, "lowest_empty": -3.07, "shares_of_those_on_the_adsorbate": [0.0, 0.0]}}, "HSE06": {"clean_slab_over_the_whole_zone": {"highest_filled": -6.16, "lowest_empty": -3.3}, "free_adsorbate": {"highest_filled": -6.07}, "clean_slab_on_the_mesh": {"highest_filled": -6.31, "lowest_empty": -3.28}, "with_the_adsorbate_on_the_mesh": {"highest_filled": -5.63, "lowest_empty": -2.59, "shares_of_those_on_the_adsorbate": [0.0, 0.0]}}}, "runs_below": "They are those on the slab with its adsorbate, and any that ran out of memory. The references' had like inputs, and are left out with their warnings. The first steps were stopped after six on purpose, which the DFT code can call a failure.", "run_times": ["search for poses with the learned potential PET-MAD-S 1.6.0 and D3 (114 atoms): 1,682 s on 16 vCPUs (AMD EPYC).", "r²SCAN+rVV10 first steps from several poses in the DFT code, 3 runs (114 atoms): 667 to 2,199 s each on 8 vCPUs (Intel Xeon).", "r²SCAN+rVV10 relaxation, 4 runs (114 atoms): 293 to 2,268 s each on 8 vCPUs (AMD EPYC, Intel Xeon).", "r²SCAN+rVV10 single point, 2 runs (114 atoms): 284 to 534 s each on 16 vCPUs (AMD EPYC, Intel Xeon).", "rev-vdW-DF2 and RPBE single points (114 atoms): 176 s on 8 vCPUs (AMD EPYC).", "run in the DFT code that needed more memory, 4 runs: 543 to 1,091 s each on 8 vCPUs (AMD EPYC, Intel Xeon).", "HSE06 single point (114 atoms): 3,439 s on 16 vCPUs (Intel Xeon).", "run in the DFT code that needed more memory: 2,340 s on 16 vCPUs (AMD EPYC).", "ωB97M-V single point (114 atoms): 2,812 s on 32 vCPUs (Intel Xeon)."]}